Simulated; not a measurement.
{"subject": "Diffusion of one Si adatom on Mo(110)", "series": ["Adatoms on Mo(110), in which the adatom changes", "Si adatoms on metals' bcc (110) faces, in which the substrate's metal changes"], "substrate": "The cell has Mo₆₄ and one adatom, in 10.89 × 10.89 Å at 109°, and is 22.2 Å high. It was cut from the bcc crystal (a = 3.143 Å in r²SCAN+rVV10), with close-packed rows along x, and its lowest 32 atoms are held. The clean slab was relaxed in each semilocal method, also from one random shake, which found nothing lower by over 0.02 eV. No other reconstruction was tried, whatever the real face does.", "method": {"r²SCAN+rVV10": "Plane-wave PAW in the DFT code, with a cutoff of 450 eV (the middle of a smooth one), 3 × 3 k-points centred on Γ, Gaussian smearing of 0.15 eV extrapolated to zero, and a dipole correction. Sites and saddles were run without spin, unless a test of each found a lower magnetic state. Each site and saddle is converged to 0.03 eV/Å on DFT's own forces, and each saddle's DFT curvature along its path is negative or nearly zero, unless a doubt says otherwise. Forces had an SCF tolerance of 1e-6 eV an atom, which is looser than the default. Each energy had the default, and the program's search for lower electronic states.", "PBEsol": "Converged in the same way at its own lattice constant (-0.4%), with a cutoff of 420 eV. Its points began at r²SCAN+rVV10's, and it had no search of its own for other sites or paths.", "RPBE": "Converged in the same way at its own lattice constant (+1.0%), with a cutoff of 420 eV. Its points began at r²SCAN+rVV10's, and it had no search of its own for other sites or paths.", "search": "The learned potential PET-MAD-S v1.6.0 and then PET-OMAD-S v1.0.0, corrected to this case's 10 r²SCAN+rVV10 points, proposed the structures. From 6 unlike places it found 1 site and traced 2 paths between sites, and 1 exchange with one surface atom, of which DFT followed the lowest if it came within about 0.6 eV of the hops. Every energy here is DFT's, but which sites a saddle joins, and the stability of each point in other directions, rest on that corrected potential. An exchange that DFT didn't follow can still end far below the adatom's lowest site.", "left_out": "The energies have no zero-point or thermal part, and no spin–orbit coupling. The cell is neutral, and the surface has no defects but those named."}, "known_errors": ["Against 87 measured barriers on flat faces, mostly of metals, r²SCAN+rVV10's median error is 26% (0.08 eV), more often too high than too low, which misses our mark of 20%. Between cases that share an adatom or a substrate and differ by over 0.1 eV, it has the right order in 169 of 186 pairs, with a mean error of 47% of the mean difference. The measurements have errors too, and those of different laboratories sometimes differ severalfold. On the 67 that all three have, the median errors are 25% in r²SCAN+rVV10, 26% in PBEsol and 19% in RPBE.", "Against 26 measured adsorption energies of metal atoms, nearly all on metals, r²SCAN+rVV10's median error is 26% (0.53 eV; always guessing the measured median gives 15%), and it binds too strongly in 21. That misses our mark of 10%.", "A harder search from other starts, begun on another potential, was made for 24 random cases of this sort. It changed none of 31 barriers by over 0.03 eV, and 2 more had a value in only one of the searches. Rearranged structures are only met by chance, and it met one over 0.1 eV below the usual search's lowest in 1 of those cases. In one its lowest site was 1.6 eV (20%) higher.", "In 15 random cases on flat metals, two more layers with a finer k-mesh and more vacuum changed barriers by a mean of 0.01 eV (2% of their mean size) and at most 0.03 eV, and adsorption energies by a mean of 0.04 eV (1% or less of their mean size) and at most 0.14 eV. In 1 case the larger cell gave no barrier. In one more the two cells' lowest sites were unlike structures, 2.8 eV apart.", "In 11 random cases on flat metals, a wider cell changed barriers by a mean of 0.01 eV (3% of their mean size) and at most 0.07 eV, and adsorption energies by a mean of 0.04 eV (1% of their mean size) and at most 0.11 eV. In one more the two cells' lowest sites were unlike structures, 1.1 eV apart."], "meanings": "An adsorption energy is from the clean slab and the free atom, and is negative where the atom binds. A barrier for hopping is the highest saddle on the lowest route that was found from the adatom's lowest site to a copy of it, less that site's energy. A structure counts as rearranged, and not as a site, if an atom of the slab has left its place, or if the adatom lies over 2 Å below where it would touch the slab from above (by covalent radii).", "energies_eV": {"barrier for hopping, in the easiest direction": {"r²SCAN+rVV10": 0.776, "PBEsol": 0.741, "RPBE": 0.698}, "adsorption energy": {"r²SCAN+rVV10": -5.824, "PBEsol": -5.924, "RPBE": -5.143}}, "agreement_between_methods": ["The barrier for hopping spans 0.078 eV among these 3 methods, or 11% of their mean size.", "The adsorption energy spans 0.781 eV among these 3 methods, or 14% of their mean size.", "They agree on the sign of each energy that more than one of them gives."], "rates_per_second": {"about": "At 25, 100, 250 and 400 °C, for crossing one copy of that saddle from the site that its barrier counts from, by transition-state theory with no tunnelling or recrossing. Every method takes r²SCAN+rVV10's prefactors, which treat the adatom alone, on a held slab, as a quantum harmonic oscillator. The prefactors haven't been checked against measurements, and an error of 0.1 eV in a barrier changes a rate 49-fold at 25 °C and 5.6-fold at 400 °C.", "hopping, in the easiest direction": {"prefactor": "5.1e12, 5.0e12, 5.0e12, 4.9e12 (from vibrations of 4.4, 8.1 and 10.1 THz at the site, and 7.3 and 10.0 THz across the saddle)", "r²SCAN+rVV10": "3.9e-1, 1.7e2, 1.7e5, 7.7e6", "PBEsol": "1.5e0, 4.9e2, 3.6e5, 1.4e7", "RPBE": "8.1e0, 1.9e3, 9.4e5, 2.9e7", "fastest_over_slowest": "21, 11, 5.6, 3.8"}}, "routes_in_r²SCAN+rVV10": {"barrier for hopping, in the easiest direction": "Routes of this height span the whole plane. On the corrected potential one of them has 1 move, of 2.7 Å, and advances by (0.9, -2.6) Å."}, "sites_and_saddles_in_r²SCAN+rVV10": {"lowest site": {"place": "a long bridge (the lattice's own site)", "nearest_neighbours_A": "2 Mo at 2.42, 2 Mo at 2.76", "height_over_the_clean_slab's_outermost_atom_A": 1.77, "most_displaced_atom_of_the_slab": "Mo, by 0.10 Å", "adatom's_Bader_charge_e": -0.37, "adatom's_Hirshfeld_moment_muB": 0.0, "change_in_the_work_function_eV": 0.04, "atoms_around_the_adatom_A": "Si 0.00 0.00 0.00; Mo 0.96 1.35 -1.77; Mo -0.96 -1.35 -1.77; Mo -1.78 1.26 -1.68; Mo 1.78 -1.26 -1.68; Mo 0.00 0.00 -3.91"}, "saddle of the hop": {"energy_over_the_lowest_site_eV": 0.776, "place": "a short bridge", "nearest_neighbours_A": "2 Mo at 2.41", "height_over_the_clean_slab's_outermost_atom_A": 1.89, "most_displaced_atom_of_the_slab": "Mo, by 0.13 Å", "adatom's_Bader_charge_e": -0.25, "adatom's_Hirshfeld_moment_muB": 0.0, "change_in_the_work_function_eV": 0.05, "adatom's_rough_share_of_the_motion_along_the_path": 0.96, "atoms_around_the_adatom_A": "Si 0.00 0.00 0.00; Mo -0.46 1.41 -1.90; Mo 0.46 -1.41 -1.90; Mo -2.24 -1.24 -1.84; Mo 2.24 1.24 -1.84; Mo -3.18 1.29 -1.88; Mo 3.18 -1.29 -1.88"}}, "clean_surface": {"work_function_eV": {"r²SCAN+rVV10": 4.75, "PBEsol": 4.72, "RPBE": 4.43}, "top_layer's_d_band_centre_from_the_Fermi_level_eV": {"r²SCAN+rVV10": {"Mo": -0.22}}}, "free_atom": {"moment_muB": {"r²SCAN+rVV10": 2.0, "PBEsol": 2.0, "RPBE": 2.0}}, "run_times": ["r²SCAN+rVV10 relaxation of a bulk metal in the DFT code (1 atoms): 9 s on 8 vCPUs (AMD EPYC).", "r²SCAN+rVV10 relaxation of a clean slab (64 atoms): 388 s on 16 vCPUs (AMD EPYC).", "search for sites and paths on the learned potential PET-MAD-S v1.6.0 (65 atoms): 84 s on 8 vCPUs (Intel Xeon).", "r²SCAN+rVV10 single points that steer the search in the DFT code, 2 runs (65 atoms): 80 to 198 s each on 16 vCPUs (AMD EPYC, Intel Xeon).", "search for sites and paths on the learned potential PET-OMAD-S v1.0.0, corrected to the DFT points so far, 3 runs (65 atoms): 89 to 213 s each on 8 vCPUs (AMD EPYC, Intel Xeon).", "r²SCAN+rVV10 points that settle a minimum, and its search for lower states, in the DFT code (65 atoms): 424 s on 16 vCPUs (AMD EPYC).", "r²SCAN+rVV10 points that settle a saddle, and its search for lower states, in the DFT code (65 atoms): 537 s on 16 vCPUs (AMD EPYC).", "r²SCAN+rVV10 single point of a clean slab, with the search for lower states, in the DFT code (64 atoms): 391 s on 16 vCPUs (AMD EPYC).", "r²SCAN+rVV10 states of a free atom in the DFT code (1 atoms): 172 s on 8 vCPUs (AMD EPYC).", "r²SCAN+rVV10 single points for the adatom's vibrations in the DFT code, 2 runs (65 atoms): 198 to 668 s each on 16 vCPUs (Intel Xeon).", "PBEsol relaxation of a bulk metal in the DFT code (1 atoms): 7 s on 8 vCPUs (AMD EPYC).", "PBEsol relaxation of a clean slab, 2 runs (64 atoms): 19 to 195 s each on 16 vCPUs (AMD EPYC).", "PBEsol single point of a clean slab, with the search for lower states, in the DFT code (64 atoms): 199 s on 16 vCPUs (AMD EPYC).", "PBEsol states of a free atom in the DFT code (1 atoms): 39 s on 8 vCPUs (AMD EPYC).", "PBEsol points that settle a minimum, and its search for lower states, in the DFT code (65 atoms): 333 s on 16 vCPUs (AMD EPYC).", "PBEsol points that settle a saddle, and its search for lower states, in the DFT code (65 atoms): 530 s on 16 vCPUs (Intel Xeon).", "RPBE relaxation of a bulk metal in the DFT code (1 atoms): 7 s on 8 vCPUs (AMD EPYC).", "RPBE relaxation of a clean slab, 2 runs (64 atoms): 21 to 323 s each on 16 vCPUs (AMD EPYC).", "RPBE single point of a clean slab, with the search for lower states, in the DFT code (64 atoms): 215 s on 16 vCPUs (AMD EPYC).", "RPBE states of a free atom in the DFT code (1 atoms): 31 s on 8 vCPUs (AMD EPYC).", "RPBE points that settle a minimum, and its search for lower states, in the DFT code (65 atoms): 217 s on 16 vCPUs (AMD EPYC).", "RPBE points that settle a saddle, and its search for lower states, in the DFT code (65 atoms): 342 s on 16 vCPUs (Intel Xeon)."]}